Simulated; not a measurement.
{"fragment": "SiHI2", "formula": "SiHI2", "covered_by": "C6H6*, 3 in the cell, or 1.8 a nm²", "abbreviations": {"C6H6": "benzene, C6H6"}, "face": "tetragonal MoSi₂(112)", "about": "Part of a network of reactions for the thermal atomic layer deposition of MoSi2 on itself. The slab was cut from the crystal at rev-vdW-DF2's lattice (a = 3.215, c = 7.867 Å), and is 8.3 Å thick, with its lowest 57% of atoms held and Si outermost. In rev-vdW-DF2 it had the lowest surface energy of 19 endings of 9 low-index faces that aren't polar, each in its smallest cell, at chemical potentials midway between those of the film's equilibria with its two neighbouring solids. In rev-vdW-DF2's tests of this slab with Cl, CO and an adatom, a finer k-mesh than the energies' moved an energy of adsorption by up to 0.02 eV (1.8%), a wider cell (where the site was the same) by 0.03 eV (2.3%), and more held layers by 0.09 eV (7.4%), where the percentages are of those energies' mean size. Its outer atoms shift off their symmetric places, in patterns that lie within 0.02 eV a cell of one another. The film is taken to be this form of the crystal, though it may grow in another, or be amorphous.", "method": "Plane-wave PAW DFT in our DFT code. rev-vdW-DF2 made the structures and vibrations, from starts that learned potentials proposed, and r²SCAN+rVV10, optB88-vdW and RPBE are single points on those structures. optB88-vdW is close kin to rev-vdW-DF2, so their agreement shows little. RPBE has no dispersion, so it binds large fragments too weakly, to the slab and to each other. A star marks what is adsorbed. Energies are electronic, with no zero-point energy unless they say so. PET-MAD ran with D3 dispersion. The slab is Mo32Si80, with its lowest 64 atoms held, in a cell of 1.65 nm² by 25 Å, with a dipole correction. Its k-mesh is 2×2 shifted for structures and 2×2 shifted for energies, which are extrapolated from a Gaussian smearing of 0.2 eV. Each energy had a search for lower electronic states. rev-vdW-DF2's also tested for a magnet, and the other methods have spin only where it found one. In a bond or a structure the slab's atoms are marked (s) and the layer's (l), and z is from the slab's highest atom under the layer alone. Atoms count as bonded within 1.22 times the sum of their covalent radii plus 0.1 Å, and hollows of different stacking aren't told apart. Wavenumbers are with the slab held still, so by the reduced mass the stretch of a bond to one of its atoms is too low, by up to about half where that atom is much the lighter. The layer is held still too, so the stretch of a heavy atom's bond to one of its light atoms can be several times too low. The layer's copies are spectators, and whatever the equation names is added to them. Every structure has that same count, which stay whole on the slab but are arranged anew, and its energy is taken against the layer alone, as its own search arranged it, which needn't be the lowest way. What is added can squeeze the spectators into the rest of a small cell, which can cost more than on a wide face at this coverage. Only a metal atom that is added, bare or in a complex, may bond to spectators, and not if one of its ligands is their like. Any other bond to one counts as another species, and so as another step. Whether such a layer would form, or last at a process's temperature, isn't tested here.", "the_layer_alone_in_rev-vdW-DF2": {"copies_by_their_bonds": {"C to 1 Si (×2)": 3}}, "known_errors": ["Against 9 binding energies of H, O and small molecules on Ru, Rh and Ir, derived from measurements, the mean absolute error was 0.33 eV (29% of the mean size) in rev-vdW-DF2, 0.49 (43%) in r²SCAN+rVV10, 0.33 (29%) in optB88-vdW and 0.29 (25%) in RPBE. In rev-vdW-DF2, all of them were too strong. RPBE's error is mostly that of NH₃ and two alkanes, which it binds too weakly or not at all. In rev-vdW-DF2, 7 differences between them of over 0.2 eV (0.61 on average) were 25% off, and 100% had the right sign. So rev-vdW-DF2 missed our pass mark (0.2 eV and 25%, with differences under 50% off and 85% right in sign). Trends between faces are barely tested. No measured case had a halogen, a precursor or a large ligand, or was on Mo or a compound.", "That check is of clean faces. Among spectators only two values were checked, water's binding among O on Ru and CO's barrier to burning among O on Rh (with 0.44 of a layer, against the measured 0.5), and the mean absolute error was 0.18 eV (20% of the mean size) in rev-vdW-DF2, 0.33 (37%) in r²SCAN+rVV10, 0.18 (21%) in optB88-vdW and 0.27 (30%) in RPBE. These are too few for a pass.", "A lower arrangement may exist. A fragment that is no step's reactant has seldom had such a start.", "Of 161 random states and tops on covered faces, a search twice as long from another seed found one lower by over 0.1 eV for 29 (18%), by 1.12 eV at most, and only a higher one for 25. It found one for 1 of the 2 that had none.", "In 14 random cases with no spin in the narrower cells, VASP's r²SCAN+rVV10 gave the saddles' heights over their two ends within 0.008 eV of this program's on average (1.0% of their mean size), and 0.04 eV at worst."], "search": "The learned potential PET-MAD relaxed 128 starts, and then 64 changes to the lowest. Some were set aside, as a spectator rose out of contact with the slab (45 starts); it broke up (10 starts); it bonded to a spectator (3 starts). Another learned potential relaxed the lowest again. DFT relaxed 4 of the proposed structures.", "reaction": "2 HI(g) + SiH4(g) → SiHI2* + 2.5 H2(g)", "its_energy_eV": {"covered": {"rev-vdW-DF2": -2.59, "r²SCAN+rVV10": -2.63, "optB88-vdW": -2.74, "RPBE": -1.29, "range": "1.45 eV, 63% of their mean size (0.15 eV without RPBE)", "signs": "agree"}, "clean": {"rev-vdW-DF2": -2.67, "r²SCAN+rVV10": -2.79, "optB88-vdW": -2.77, "RPBE": -1.76}}, "rise_from_the_clean_face_eV": {"rev-vdW-DF2": 0.08, "r²SCAN+rVV10": 0.16, "optB88-vdW": 0.03, "RPBE": 0.47, "range": "0.44 eV, 238% of their mean size (0.13 eV without RPBE)", "signs": "too near zero to tell"}, "in_rev-vdW-DF2": {"bonded": "Si to 1 Si", "bonded_on_the_clean_face": "Si to 1 Si", "bonds_to_the_slab_Å": {"Si2–Si(s)": [2.38]}, "own_bonds_Å": {"I1–Si2": 2.51, "Si2–H3": 1.5, "Si2–I4": 2.51}, "bader_charge_e": -0.29, "bader_charges_e": {"I1": -0.47, "Si2": 1.28, "H3": -0.62, "I4": -0.48}, "work_function_eV": {"the_layer_alone": 4.27, "with_it": 4.58}, "wavenumbers_cm-1": "28 30 35 53 59 88 222 328 330 636 665 2076", "to_the_nearest_spectators_Å": ["Si2–H(l) 2.95", "I4–H(l) 3.24", "I1–H(l) 4.97"], "structure_Å": "I1 0.00 0.00 2.89; Si2 -2.39 -0.46 2.27; H3 -3.18 0.31 3.29; I4 -2.79 -2.85 2.90; Si(s) -2.85 -0.10 -0.04; H(l) -1.93 2.45 2.39; H(l) -5.38 -1.00 2.31; H(l) 2.74 4.11 2.36"}, "notes": ["Some of the clean face's values are from a cell of another width."], "doubts": ["Some of these results are doubtful; see the notes after them."], "notes_on_the_results": {"doubts": ["In rev-vdW-DF2 1 of 5 starts of SiHI2* on the clean face didn't stay as they were. The lowest of those became SiHI* + I*, 0.23 eV below the given state, which may be short-lived."]}, "run_times": ["a search for a fragment's layers with the learned potential PET-MAD (172 atoms): 1,796 s on 16 vCPUs (AMD EPYC).", "anneals by molecular dynamics, and relaxations with a learned potential, and not DFT (148 atoms): 67 s on one shared H100.", "relaxations with a learned potential, and not DFT, 2 runs (148 to 152 atoms): 2 to 3 s each on one shared H100.", "rev-vdW-DF2 relaxation of a slab in our DFT code, 8 runs (148 to 152 atoms): 153 to 809 s each on 16 vCPUs (AMD EPYC, Intel Xeon).", "rev-vdW-DF2 single point on a slab in our DFT code, with a search for lower electronic states, 4 runs (148 to 152 atoms): 31 to 464 s each on 16 vCPUs (AMD EPYC, Intel Xeon).", "a search for a fragment's poses with the learned potential PET-MAD (116 atoms): 771 s on 16 vCPUs (Intel Xeon).", "a search for a fragment's poses among spectators with the learned potential PET-MAD (152 atoms): 1,098 s on 16 vCPUs (AMD EPYC).", "r²SCAN+rVV10 single point on a slab in our DFT code, with a search for lower electronic states, 2 runs (148 to 152 atoms): 110 to 155 s each on 16 vCPUs (AMD EPYC, Intel Xeon).", "optB88-vdW single point on a slab in our DFT code, with a search for lower electronic states, 2 runs (148 to 152 atoms): 46 to 103 s each on 16 vCPUs (AMD EPYC).", "RPBE single point on a slab in our DFT code, with a search for lower electronic states, 2 runs (148 to 152 atoms): 36 to 46 s each on 16 vCPUs (AMD EPYC).", "rev-vdW-DF2 force constants of an adsorbate by finite differences in our DFT code (152 atoms): 1,719 s on 16 vCPUs (Intel Xeon)."]}